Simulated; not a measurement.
{"formula": "KYF4", "space_group": "P3_1", "property": "band gap under pressure", "method": {"name": "r²SCAN, from cells of slightly less and more volume with the shape and atoms relaxed, at 0 K", "program": "dft", "known_error": "In our tests of r²SCAN on nine mostly stiff crystals without moments, the gap's dE/d ln V was on average 1.0 eV from the measured one and its dE/dP 7 meV per GPa, though a soft crystal's error per GPa can be many times that."}, "notes": ["The remaining notes are on the crystal's structure and ground state.", "The gap of a halide in r²SCAN is typically 25 to 35% too narrow, by our tests."], "caution": "Some of these results are doubtful; see the notes after them.", "structure": {"cell": {"a": 8.137, "c": 10.139}, "sites": [["K", "3a", -0.0011, 0.1665, 0], ["K", "3a", 0.5002, 0.1535, 0.9708], ["Y", "3a", 0.1534, 0.4966, 0.6439], ["Y", "3a", 0.3404, 0.3083, 0.3141], ["F", "3a", 0.0086, 0.6164, 0.7617], ["F", "3a", 0.0465, 0.1849, 0.2573], ["F", "3a", 0.0824, 0.7341, 0.1896], ["F", "3a", 0.136, 0.6428, 0.4587], ["F", "3a", 0.2165, 0.6179, 0.9741], ["F", "3a", 0.2279, 0.0172, 0.4113], ["F", "3a", 0.4595, 0.1396, 0.2243], ["F", "3a", 0.5301, 0.1594, 0.7165]], "relaxed_in": "r²SCAN", "starting_structure": "a calculated one from the Materials Cloud three-dimensional crystals database, as copied in the data set Massive Atomic Diversity"}, "values": {"gap_slope_with_pressure_meV_per_GPa": null, "gap_slope_with_log_volume_eV": null, "least_direct_gap_slope_with_log_volume_eV": null, "hydrostatic_bulk_modulus_GPa": 55.0}, "ground_state": {"method": "r²SCAN", "program": "dft", "energy_above_hull_meV_per_atom": 14, "band_gap_eV": 7.78, "magnetic_order": "none"}, "notes_on_the_results": {"notes": ["With 2% less and more volume (steps of 0.02 in ln V), and the shape and atoms relaxed, the pressure changes by +1.14 and −1.06 GPa, which is a bulk modulus of 55.0 GPa. Each 1% of volume changes a by 0.33% and c by 0.34%.", "The r²SCAN gap changes by +81 meV when squeezed and by −107 meV when stretched. Those make no single slope. The squeezed side alone gives a dE/d ln V of −4.03 eV and the stretched side −5.37, and neither counts as a result.", "The least direct gap changes by +62 meV when squeezed and by −125 meV when stretched. Those make no single slope. The squeezed side alone gives a dE/d ln V of −3.09 eV and the stretched side −6.26, and neither counts as a result.", "The remaining notes are on the crystal's structure and ground state.", "The crystal lies 14 meV per atom above another structure of this formula, one built by analogy with a form of KGdF₄, in space group Pnma."]}, "run_times": {"this_property": ["r²SCAN relaxation in a fixed cell, 5 runs (36 atoms, 81 k-points): from 25 s (1 step) to 68 s (5 steps) on 16 vCPUs (AMD EPYC), summing to 3.8 min.", "r²SCAN single point with band energies, 3 runs (36 atoms, 18 k-points, bands at 17 k-points): 16 s each on 16 vCPUs (AMD EPYC), summing to 48 s.", "Together these used 73 vCPU-minutes."]}}